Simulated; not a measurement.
{"formula": "OsTe2", "space_group": "Pnnm", "property": "point defect", "of": {"defect": "Sb on Te's site"}, "method": {"name": "r²SCAN supercell at one k-point, searched from several starting structures in PBEsol, corrected for its size, and set against HSE06's band edges", "program": "VASP 6.6.1, with our DFT code for the band edges and the permittivity, and pydefect 0.10.1 for the correction", "known_error": "Twenty-four acceptors' levels were 0.26 eV from measured ones on average, and mostly too deep; formation energies were 0.5 eV off for Schottky and Frenkel pairs, nearly all in halides, and a like calculation of neutral oxygen vacancies was 0.8 eV off."}, "notes": ["Charges from +1 to −1 were calculated, in a supercell of 48 atoms whose images lie 10.6 Å apart. There, at one mean-value k-point, away from Γ, VASP relaxed eight defect structures with PBEsol, and then, with r²SCAN, the best at each charge that the defect held. A relaxation stops, often at its first step in the second functional, once it is predicted to gain under 4 meV more in the first or 8 meV in the second, and that gain is counted. One that runs out of steps may have up to 50 meV left. The size correction (after Kumagai and Oba) uses a static permittivity of 18 to 27 by axis.", "This method has missed carriers that trap themselves on low-spin Co in its oxides, so it may miss one on Os here, and a level near a band edge may in truth be deeper.", "Only the nearest neighbours are listed, so longer bonds may be left out."], "caution": "Some of these results are doubtful; see the notes after them.", "structure": {"cell": {"a": 5.32, "b": 6.436, "c": 4.072}, "sites": [["Os", "2a", 0, 0, 0], ["Te", "4g", 0.2224, 0.367, 0]], "relaxed_in": "r²SCAN", "starting_structure": "a calculated one from the Materials Cloud three-dimensional crystals database, as copied in the data set Massive Atomic Diversity"}, "values": {"host_band_gap_eV": 1.12, "stable_charges": [-1], "further_charges_may_be_stable": true, "transition_levels": [], "formation_energy_with_fermi_level_at_valence_band_top_eV": {"-1": 0.7}, "formation_energy_with_fermi_level_in_mid_gap_eV": 0.14, "growth_for_these_energies": {"favours_the_defect": "most", "chemical_potentials_from_elements_at_0_K_eV": {"Sb": -0.17, "Te": -0.21}, "in_equilibrium_with": ["solid OsSbTe from the Materials Project"]}}, "ground_state": {"method": "r²SCAN", "program": "our DFT code", "energy_above_hull_meV_per_atom": 0, "magnetic_order": "none"}, "notes_on_the_results": {"notes": ["Aligned by the mean electrostatic potential, HSE06's valence-band top lies 0.30 eV below r²SCAN's, and its conduction-band bottom 0.07 eV above r²SCAN's, whose gap is 0.75 eV with the supercell's settings. These values leave out spin–orbit coupling, which narrows the ground state's gap by 0.03 eV. Unless it is said below, a deep level stays put while those edges move, so its depth changes by that edge's shift.", "At a charge of −1, it has 3 Os at 2.67 Å and 1 Te at 2.89 Å, where Te had 3 Os at 2.65 Å and 1 Te at 2.92 Å. At a charge of +1, it has 3 Os at 2.57 to 2.66 Å and 1 Te at 2.85 Å, where Te had 3 Os at 2.65 Å and 1 Te at 2.92 Å.", "At a charge of +1, but for the move of the valence-band top to HSE06's, holes are bound hardly more deeply than in the perfect crystal, if at all, and may lie on the host. So that charge isn't counted. Whether a charge more positive than −1 is stable isn't known, since that turns on an energy that this method can't give.", "These numbers aren't settled, and are only for information. With the Fermi level at the valence-band top, the formation energy came out at 0.39 eV at a charge of +1. Counted from the valence-band top, the runs put the level (+1/−1) at 0.15 eV.", "With the Fermi level less than 0.43 eV below the conduction-band bottom its energy is below zero, so it would form until it had pushed the Fermi level back.", "The remaining notes are on the crystal's structure and ground state.", "Without spin–orbit coupling, a narrow gap in r²SCAN of a compound of Sb, Te, Hg or Tl can be too wide as well as too narrow."]}, "run_times": {"this_property": ["Our DFT code, r²SCAN single point (6 atoms, 72 k-points): 5 s on 4 vCPUs (AMD EPYC).", "Our DFT code, HSE06 single point with band energies (6 atoms, 128 k-points, bands at 6 k-points): 76 s on 16 vCPUs (Intel Xeon).", "Our DFT code, HSE06 single point (6 atoms, 128 k-points): 75 s on 16 vCPUs (Intel Xeon).", "Our DFT code, r²SCAN single point with band energies (6 atoms, 180 k-points, bands at 4 k-points): 7 s on 4 vCPUs (AMD EPYC).", "Our DFT code, r²SCAN DFPT Γ-point phonons, permittivity and Born charges with their ground state (6 atoms, 160 k-points, further k-points of its own for the field's response): 35 s on 16 vCPUs (AMD EPYC).", "pydefect, finite-size charge corrections, 8 runs: 2 to 4 s each on 4 vCPUs (AMD EPYC), summing to 24 s.", "Its runs, timed or not, include those on the perfect crystal, and any on an element, but not those behind its hull of competing phases."]}}